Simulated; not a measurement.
{"formula": "PdPS", "space_group": "Pbcn", "property": "point defect", "of": {"defect": "S vacancy"}, "method": {"name": "r²SCAN+rVV10 supercell at one k-point, searched from several starting structures in PBEsol, corrected for its size, and set against HSE06's band edges", "program": "VASP 6.6.1, with our DFT code for the band edges and the permittivity, and pydefect 0.10.1 for the correction", "known_error": "Seven anion vacancies' levels were 0.6 eV from measured ones on average; formation energies were 0.5 eV off for Schottky and Frenkel pairs, nearly all in halides, and a like calculation of neutral oxygen vacancies was 0.8 eV off."}, "notes": ["Charges from +2 to −2 were calculated, in a supercell of 96 atoms whose images lie 11.4 Å apart. There, at one mean-value k-point, away from Γ, VASP relaxed 13 defect structures with PBEsol, and then, with r²SCAN+rVV10, the best at each charge that the defect held. A relaxation stops, often at its first step in the second functional, once it is predicted to gain under 4 meV more in the first or 8 meV in the second, and that gain is counted. One that runs out of steps may have up to 50 meV left. The size correction (after Kumagai and Oba) uses a static permittivity taken as 8.4 to 15.9 by axis. In our DFT code's perturbation theory with r²SCAN a polar vibration is too near zero in frequency to fix the permittivity, and that vibration is taken as real and very soft."], "caution": "Some of these results are doubtful; see the notes after them.", "structure": {"cell": {"a": 13.397, "b": 5.686, "c": 5.705}, "sites": [["Pd", "8d", 0.1128, 0.2468, 0.1588], ["P", "8d", 0.0815, 0.1305, 0.7811], ["S", "8d", 0.1525, 0.364, 0.5455]], "relaxed_in": "r²SCAN+rVV10", "starting_structure": "a calculated one from the Materials Project"}, "values": {"host_band_gap_eV": 1.81, "stable_charges": [0], "further_charges_may_be_stable": true, "transition_levels": [], "formation_energy_with_fermi_level_at_valence_band_top_eV": {"0": 2.26, "-2": 5.98}, "formation_energy_with_fermi_level_in_mid_gap_eV": 2.26, "growth_for_these_energies": {"favours_the_defect": "most", "chemical_potentials_from_elements_at_0_K_eV": {"S": -0.52}, "in_equilibrium_with": ["solid PdP₂ from the Materials Project", "solid Pd₃P from the Materials Project"]}, "opposite_growth": {"chemical_potentials_from_elements_at_0_K_eV": {"S": -0.14}, "in_equilibrium_with": ["solid Pd₃P₂S₈ from the Materials Project", "solid P₄S₁₀ from the Materials Project"], "adds_to_formation_energy_eV": 0.37}}, "ground_state": {"method": "r²SCAN+rVV10", "program": "our DFT code", "energy_above_hull_meV_per_atom": 0, "magnetic_order": "none"}, "notes_on_the_results": {"notes": ["Aligned by the mean electrostatic potential, HSE06's valence-band top lies 0.53 eV below r²SCAN+rVV10's, and its conduction-band bottom 0.24 eV above r²SCAN+rVV10's, whose gap is 1.03 eV with the supercell's settings. Unless it is said below, a deep level stays put while those edges move, so its depth changes by that edge's shift.", "The defect is neutral at every Fermi level, with no level in the gap. It isn't clear whether one of its orbitals shifts with a band edge from r²SCAN to HSE06, which leaves its acceptor level (between 1.45 and 1.81 eV above the valence-band top) unsettled.", "At a charge of 0, its nearest P (at first 2.12 Å away) moves about 0.35 Å inwards, and its 2 nearest Pd (at first 2.37 Å away) move by under 0.05 Å on average.", "These further numbers aren't settled. A state at a charge of −1 isn't counted, since a carrier is too loosely held for this method to be trusted on its energy. If it is counted, then by r²SCAN+rVV10's own states, at 0, −1 and −2, (0/−1) lies 0.12 eV below the conduction-band bottom. A carrier in a wide orbital is counted from its band edge there, and moves with it from r²SCAN to HSE06. The energy of so spread an electron depends on the cell. At its one k-point, the perfect crystal's lowest empty level lies 0.12 eV above the conduction-band bottom.", "At a charge of −2, where it isn't stable, the last carriers may be the band's own, which only so small a cell holds near the defect.", "The remaining notes are on the crystal's structure and ground state.", "Learned potentials relaxed some other structures of this formula and put them higher, and DFT didn't calculate them, so one may still be lower.", "At its size, the gap in r²SCAN+rVV10 is typically 20 to 40% too narrow, by our tests, and can be under half the real one."]}, "run_times": {"this_property": ["Our DFT code, r²SCAN single point (24 atoms, 24 k-points): 19 s on 4 vCPUs (Intel Xeon 6975P-C).", "Our DFT code, r²SCAN single point (24 atoms, 100 k-points): 8 s on 16 vCPUs (AMD EPYC).", "Our DFT code, r²SCAN single point with band energies, 2 runs (24 atoms): 10 s (75 k-points, bands at 4 k-points) and 24 s (24 k-points, bands at 73 k-points) on 16 vCPUs.", "Our DFT code, r²SCAN single point with band energies, 3 runs (24 atoms, 24 k-points): from 17 s (bands at 31 k-points) to 67 s (bands at 41 k-points) on 4 vCPUs, summing to 1.9 min.", "Our DFT code, HSE06 single point with band energies (24 atoms, 36 k-points, bands at 4 k-points): 3.2 min on 32 vCPUs (AMD EPYC).", "Our DFT code, r²SCAN DFPT Γ-point phonons, permittivity and Born charges with their ground state (24 atoms, 60 k-points, further k-points of its own for the field's response): 2.9 min on 16 vCPUs (AMD EPYC).", "pydefect, finite-size charge corrections, 12 runs: 2 to 5 s each on 4 vCPUs, summing to 31 s.", "Its runs, timed or not, include those on the perfect crystal, and any on an element, but not those behind its hull of competing phases."]}}